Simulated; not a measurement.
{"formula": "Sr2Pt5Si4", "space_group": "Fmmm", "property": "optical response and colour of a metal", "method": {"name": "r²SCAN", "program": "dft", "known_error": "In our tests on 21 metals, its reflectance near 633 nm missed the measured one by 4 percentage points in the median, but by 19 to 28 in copper, TiN and AuAl₂, and in an earlier test by 38 in VN."}, "notes": ["The spectrum is that of independent particles, without local fields or spin–orbit coupling. The free electrons' damping isn't calculated, but taken as 0.1 eV. The transitions between bands are smeared by 0.1 eV, and their lifetimes, which would smooth peaks and dips, are left out.", "A reflectance is a flat surface's at normal incidence, and the colour is that of its mirror reflection in daylight. They and ε are means over polarisations. The film is free-standing and has that mean ε, and the sunlight is AM1.5G. The sphere is far smaller than the wavelength, and a value for a range is a mean over photon energy.", "The lowest plasmon is taken as the first energy at which ε₁ rises through zero with an ε₂ under 2, or under 5 if that zero is sharp. The strongest peak of energy loss can lie far higher. Over 8 eV ε₁ often grazes zero, so the plasmon can be many eV wide, and another zero could have counted. Its energy hasn't been tested against measurement."], "values": {"unscreened_plasma_energy_of_free_electrons_eV": 3.98, "least_unscreened_plasma_energy_over_polarisations_eV": 2.85, "polarisation_of_plasmon_and_onset": "along c", "lowest_plasmon_eV": 16.75, "interband_onset_eV": null, "reflectance_percent": {"450 nm": 40, "550 nm": 46, "633 nm": 51, "650 nm": 51}, "permittivity_at_633_nm": {"ε1": -2.2, "ε2": 11}, "interband_ε2": {"0.5 eV": 79, "0.75 eV": 40, "1 eV": 22, "1.25 eV": 19, "1.5 eV": 14, "2 eV": 11, "3 eV": 7.6, "5 eV": 6.2}, "plasmonic_quality_−ε1/ε2_at_633_nm": 0.2, "colour_CIELAB": {"L*": 74, "a*": 1, "b*": 7, "C*": 7}, "sunlight_absorbed_by_an_opaque_piece_percent": 45, "daylight_through_a_10_nm_film_percent": 41, "width_of_hyperbolic_range_eV": 0.0, "absorption_of_a_small_sphere_in_water_um2_per_um3": {"400 to 700 nm": 21, "700 to 1350 nm": 6.7}, "mean_interband_ε2_from_800_to_2500_nm": 31}, "structure": {"cell": {"a": 5.552, "b": 10.367, "c": 14.502}, "sites": [["Sr", "8i", 0, 0, 0.3649], ["Pt", "4a", 0, 0, 0], ["Pt", "8e", 0.25, 0.25, 0], ["Pt", "8f", 0.25, 0.25, 0.25], ["Si", "16m", 0, 0.1637, 0.1256]], "relaxed_in": "r²SCAN", "starting_structure": "a calculated one from the Alexandria database"}, "ground_state": {"method": "r²SCAN", "program": "dft", "energy_above_hull_meV_per_atom": 99, "magnetic_order": "none"}, "notes_on_the_results": {"notes": ["The free electrons' plasma energy is 3.98 eV (3.0 along a, 2.9 along b and 5.5 along c). The plasmon is given for light polarised along c, where the crystal conducts best. That polarisation's ε₁ first rises through zero at 4.91 eV, but with an ε₂ of 5.1 that is too damped to count as a plasmon. The lowest zero that is sharp, or has little loss, is the plasmon at 16.75 eV.", "For light polarised along c, the ε₂ of the transitions between bands is already over 1 at 0.3 eV, the lowest energy that is looked at, so no onset is given. A clear window, in which it stays under 1 just above the plasmon, is looked for only where the plasmon lies under 5 eV.", "At 633 nm, by axis, ε is 3.8 + 9.0i along a, 0.68 + 14i along b and −11 + 9.9i along c. Depending on the polarisation, it reflects 35% along a, 47% along b and 70% along c, a contrast of 35 points.", "The absorption of a small sphere of it in water has no strong, clear peak between 0.5 and 5 eV, but rises to 53 μm² per μm³ by 5 eV. The sphere's plasmon needs ε₁ near −3.5 and a small ε₂.", "From 0.93 eV to 4.91 eV, ε₁ is negative for one polarisation and positive for another, and that is the widest of several such stretches. But to count as hyperbolic it has to be larger in size than ε₂ in both, and no such range is 0.05 eV wide. Within that stretch it comes nearest at 2.24 eV, where ε is 4.5 + 9.0i along a, 1.8 + 11i along b and −7.2 + 9.0i along c."]}, "run_times": {"this_property": ["r²SCAN single point with independent-particle optics (11 atoms, 324 k-points, 161 bands, k·p interpolation between the k-points): 2.7 min on 4 vCPUs (AMD EPYC)."]}}